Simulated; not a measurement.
{"formula": "Zr6CoPd", "space_group": "I4/mmm", "property": "optical response and colour of a metal", "method": {"name": "r²SCAN", "program": "dft", "known_error": "In our tests on 21 metals, its reflectance near 633 nm missed the measured one by 4 percentage points in the median, but by 19 to 28 in copper, TiN and AuAl₂, and in an earlier test by 38 in VN."}, "notes": ["The spectrum is that of independent particles, without local fields or spin–orbit coupling. The free electrons' damping isn't calculated, but taken as 0.1 eV. The transitions between bands are smeared by 0.1 eV, and their lifetimes, which would smooth peaks and dips, are left out.", "A reflectance is a flat surface's at normal incidence, and the colour is that of its mirror reflection in daylight. They and ε are means over polarisations. The film is free-standing and has that mean ε, and the sunlight is AM1.5G. The sphere is far smaller than the wavelength, and a value for a range is a mean over photon energy.", "These are the figures of the magnetic order that is given, and can change much with that order. The plasma energy and colour can be far off if the moments are false.", "The lowest plasmon is taken as the first energy at which ε₁ rises through zero with an ε₂ under 2, or under 5 if that zero is sharp. The strongest peak of energy loss can lie far higher. Over 8 eV ε₁ often grazes zero, so the plasmon can be many eV wide, and another zero could have counted. Its energy hasn't been tested against measurement.", "The remaining notes are on the crystal's structure and ground state.", "r²SCAN puts the magnetic metals Cr, Fe and Co too low in energy beside many of their compounds, so one that has been made can seem unstable, most of all where that element is among its competing phases.", "r²SCAN can give a metal moments that are too large, or that the real one lacks, and can choose the wrong order."], "values": {"unscreened_plasma_energy_of_free_electrons_eV": 3.51, "least_unscreened_plasma_energy_over_polarisations_eV": 3.17, "polarisation_of_plasmon_and_onset": "across c", "lowest_plasmon_eV": 15.87, "interband_onset_eV": null, "reflectance_percent": {"450 nm": 55, "550 nm": 59, "633 nm": 64, "650 nm": 64}, "permittivity_at_633_nm": {"ε1": -8.3, "ε2": 23}, "interband_ε2": {"0.5 eV": 91, "0.75 eV": 67, "1 eV": 44, "1.25 eV": 37, "1.5 eV": 36, "2 eV": 22, "3 eV": 14, "5 eV": 8.9}, "plasmonic_quality_−ε1/ε2_at_633_nm": 0.36, "colour_CIELAB": {"L*": 81, "a*": 2, "b*": 4, "C*": 5}, "sunlight_absorbed_by_an_opaque_piece_percent": 36, "daylight_through_a_10_nm_film_percent": 22, "width_of_hyperbolic_range_eV": 0.0, "absorption_of_a_small_sphere_in_water_um2_per_um3": {"400 to 700 nm": 15, "700 to 1350 nm": 3.9}, "mean_interband_ε2_from_800_to_2500_nm": 52}, "structure": {"cell": {"a": 4.612, "c": 15.321}, "sites": [["Zr", "4e", 0, 0, 0.2483], ["Zr", "8g", 0, 0.5, 0.1092], ["Co", "2a", 0, 0, 0], ["Pd", "2b", 0, 0, 0.5]], "relaxed_in": "r²SCAN", "starting_structure": "a calculated one from the Alexandria database"}, "ground_state": {"method": "r²SCAN", "program": "dft", "energy_above_hull_meV_per_atom": 50, "magnetic_order": "ferromagnetic"}, "notes_on_the_results": {"notes": ["The free electrons' plasma energy is 3.51 eV (3.7 across c and 3.2 along c). The plasmon is given for light polarised across c, where the crystal conducts best. With the transitions between bands, the lowest plasmon lies at 15.87 eV, where that polarisation's ε₁ rises through zero and ε₂, with the free electrons' part, is 0.76.", "For light polarised across c, the ε₂ of the transitions between bands is already over 1 at 0.3 eV, the lowest energy that is looked at, so no onset is given. A clear window, in which it stays under 1 just above the plasmon, is looked for only where the plasmon lies under 5 eV.", "The absorption of a small sphere of it in water has no strong, clear peak between 0.5 and 5 eV, but rises to 60 μm² per μm³ by 5 eV. The sphere's plasmon needs ε₁ near −3.5 and a small ε₂."]}, "run_times": {"this_property": ["r²SCAN single point with independent-particle optics (8 atoms, 576 k-points, 142 bands, k·p interpolation between the k-points, spin-polarised): 3.0 min on 4 vCPUs (AMD EPYC)."]}}